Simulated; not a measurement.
{"formula": "RhSiTe3", "space_group": "R-3", "property": "effective masses", "method": {"name": "r²SCAN+rVV10 without spin–orbit coupling or phonons, as the bare bands' conductivity masses, averaged over each edge's carriers at 300 K", "program": "The DFT code and BoltzTraP2 26.3.1", "known_error": "We have no test on the edges of a gap that may lie between d levels, whose masses depend strongly on the functional."}, "notes": ["A carrier's mass is the harmonic mean over directions.", "The distance to the next band is the least at one k-point, among the states within 0.1 eV of the edge.", "Spin–orbit coupling on its heavy atoms can change the masses markedly.", "Coordinates of k are in the reciprocal axes of the conventional cell.", "The remaining notes are on the crystal's structure and ground state.", "Without spin–orbit coupling, a narrow gap in r²SCAN+rVV10 of a compound of Sb, Te, Hg or Tl can be too wide as well as too narrow.", "With spin–orbit coupling a gap in r²SCAN+rVV10 is usually too narrow, so it needn't be nearer the real one than the gap without."], "structure": {"cell": {"a": 6.754, "c": 20.093}, "sites": [["Rh", "6c", 0, 0, 0.1654], ["Si", "6c", 0, 0, 0.4435], ["Te", "18f", 0.0039, 0.3718, 0.4196]], "relaxed_in": "r²SCAN+rVV10", "starting_structure": "a calculated one from the Alexandria database"}, "values": {"electron_mass_mₑ": 0.33, "electron_masses_by_direction_mₑ": {"in the ab plane": 0.27, "along c": 0.57}, "electron_density_of_states_mass_mₑ": 1.2, "effective_density_of_conduction_states_at_300_K_per_cm3": 3.2e+19, "conduction_bottom_at": "near k = (0.18, 0.23, 1.19)", "distance_to_the_next_conduction_band_eV": 0.73, "hole_mass_mₑ": 1.4, "hole_masses_by_direction_mₑ": {"in the ab plane": 1.6, "along c": 1.0}, "hole_density_of_states_mass_mₑ": 3.4, "effective_density_of_valence_states_at_300_K_per_cm3": 1.6e+20, "valence_top_at": "near k = (0.12, 0, 0)", "distance_to_the_next_valence_band_eV": 0.1}, "ground_state": {"method": "r²SCAN+rVV10", "program": "dft", "energy_above_hull_meV_per_atom": 31, "magnetic_order": "none"}, "run_times": {"this_property": ["r²SCAN+rVV10 single point with band energies, 6 runs (10 atoms, 98 k-points): from 6 s (bands at 36 k-points) to 26 s (bands at 320 k-points) on 16 vCPUs (AMD EPYC), summing to 2.0 min.", "r²SCAN+rVV10 single point with band energies (10 atoms, 98 k-points, bands at 2 k-points): 9 s on 4 vCPUs (AMD EPYC).", "BoltzTraP2, band interpolation and Boltzmann transport (10 atoms, 5 bands, 762 irreducible k-points): 28 s on 4 vCPUs (AMD EPYC).", "Together these used 34 vCPU-minutes."]}}